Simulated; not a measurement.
{"series": "β-Hydride elimination from iBu in Ga(iBu)Z2, in the gas", "what_changes": "the ligand Z, which stays", "about": "These values are gathered from the members' own records, and the series may have further members that aren't given here. A pair of members is compared in the methods that have both. The methods disagree on it if two put it in opposite orders, each by more than any stated margin, and it's otherwise too close to tell if one is within that margin. Signs are counted likewise. A percentage is null where the mean size is within the margin. Agreement between methods doesn't show that they're right.", "quantities": [{"quantity": "the reaction's enthalpy at 298 K, in kJ/mol", "methods_and_checks": ["Single points, in Gaussian bases, on PBE0-D3(BJ) structures, with shared vibrational and spin–orbit terms. CCSD(T) is in a triple-zeta basis, with MP2's correction to quadruple zeta. A member may never have been made. The check that follows covers only the members that are marked as within it. On 16 measured enthalpies of reductive elimination (of H2, CH4, SiH4 or a halogen, mostly from groups 13 and 14), ωB97M-V is off by a mean of 11 kJ/mol (3.7%), and passes the marks that were set beforehand."], "members": [{"member": "GaH2(iBu) (Z = H)", "ωB97M-V": 93.3, "PBE0-D3(BJ)": 102.6, "r²SCAN-D4": 93.9, "ωB97M(2)": 96.0, "CCSD(T)": 95.7}, {"member": "GaMe2(iBu) (Z = Me)", "ωB97M-V": 93.8, "PBE0-D3(BJ)": 102.0, "r²SCAN-D4": 93.9, "ωB97M(2)": 96.7, "CCSD(T)": 96.5}, {"member": "Ga(iBu)3 (Z = iBu, isobutyl)", "ωB97M-V": 98.0, "PBE0-D3(BJ)": 105.1, "r²SCAN-D4": 96.6, "ωB97M(2)": 100.1, "CCSD(T)": 99.5}, {"member": "Ga(iBu)Cl2 (Z = Cl)", "ωB97M-V": 108.8, "PBE0-D3(BJ)": 118.8, "r²SCAN-D4": 109.5, "ωB97M(2)": 111.8, "CCSD(T)": 110.9}], "agreement": {"margin": 4.0, "all methods": {"on_each_member's_sign": {"agree": 4, "disagree": 0}, "on_each_pair's_order": {"agree": 3, "disagree": 0, "too_close_to_tell": 3}}, "PBE0-D3(BJ) against ωB97M-V": {"on_each_member's_sign": {"agree": 4, "disagree": 0}, "on_each_pair's_order": {"agree": 3, "disagree": 0, "too_close_to_tell": 3}, "mean_difference": 8.65, "mean_absolute_difference_as_percent_of_the_mean_size": 8.8, "mean_absolute_difference_in_changes_between_members_as_percent_of_their_mean_size": 19.3}, "r²SCAN-D4 against ωB97M-V": {"on_each_member's_sign": {"agree": 4, "disagree": 0}, "on_each_pair's_order": {"agree": 3, "disagree": 0, "too_close_to_tell": 3}, "mean_difference": 0.0, "mean_absolute_difference_as_percent_of_the_mean_size": 0.7, "mean_absolute_difference_in_changes_between_members_as_percent_of_their_mean_size": 13.4}, "ωB97M(2) against ωB97M-V": {"on_each_member's_sign": {"agree": 4, "disagree": 0}, "on_each_pair's_order": {"agree": 4, "disagree": 0, "too_close_to_tell": 2}, "mean_difference": 2.68, "mean_absolute_difference_as_percent_of_the_mean_size": 2.7, "mean_absolute_difference_in_changes_between_members_as_percent_of_their_mean_size": 5.7}, "CCSD(T) against ωB97M-V": {"on_each_member's_sign": {"agree": 4, "disagree": 0}, "on_each_pair's_order": {"agree": 3, "disagree": 0, "too_close_to_tell": 3}, "mean_difference": 2.18, "mean_absolute_difference_as_percent_of_the_mean_size": 2.2, "mean_absolute_difference_in_changes_between_members_as_percent_of_their_mean_size": 7.7}}}, {"quantity": "the saddle point's enthalpy over the separate reactants at 298 K, in kJ/mol", "methods_and_checks": ["Single points, in Gaussian bases, on PBE0-D3(BJ) structures, with shared vibrational and spin–orbit terms. CCSD(T) is in a triple-zeta basis, with MP2's correction to quadruple zeta. A member may never have been made. The check that follows covers only the members that are marked as within it. A check on 9 measured activation energies (of β-hydride elimination from alkyls of B, Al and Ga, and of the decay of SiH4, Si2H6 and GeH4) missed its marks, as only 5 gave a saddle in PBE0. With ωB97M-V added for such saddles, 9 of the same cases give one, and ωB97M-V is off by a mean of 10 kJ/mol (6.3%), and most on Si2H6, whose saddle lies under its products. Its changes between like molecules are 83% off, and too few are clear for a verdict."], "members": [{"member": "GaMe2(iBu) (Z = Me)", "note": "It's within the check.", "ωB97M-V": 126.4, "PBE0-D3(BJ)": 120.3, "r²SCAN-D4": 106.9, "ωB97M(2)": 126.1, "CCSD(T)": 125.2}, {"member": "Ga(iBu)3 (Z = iBu, isobutyl)", "note": "It's within the check.", "ωB97M-V": 128.1, "PBE0-D3(BJ)": 122.3, "r²SCAN-D4": 109.3, "ωB97M(2)": 128.4, "CCSD(T)": 127.4}], "agreement": {"margin": 4.0, "all methods": {"on_each_member's_sign": {"agree": 2, "disagree": 0}, "on_each_pair's_order": {"agree": 0, "disagree": 0, "too_close_to_tell": 1}}, "PBE0-D3(BJ) against ωB97M-V": {"on_each_member's_sign": {"agree": 2, "disagree": 0}, "on_each_pair's_order": {"agree": 0, "disagree": 0, "too_close_to_tell": 1}, "mean_difference": -5.95, "mean_absolute_difference_as_percent_of_the_mean_size": 4.7, "mean_absolute_difference_in_changes_between_members_as_percent_of_their_mean_size": null}, "r²SCAN-D4 against ωB97M-V": {"on_each_member's_sign": {"agree": 2, "disagree": 0}, "on_each_pair's_order": {"agree": 0, "disagree": 0, "too_close_to_tell": 1}, "mean_difference": -19.1, "mean_absolute_difference_as_percent_of_the_mean_size": 15.0, "mean_absolute_difference_in_changes_between_members_as_percent_of_their_mean_size": null}, "ωB97M(2) against ωB97M-V": {"on_each_member's_sign": {"agree": 2, "disagree": 0}, "on_each_pair's_order": {"agree": 0, "disagree": 0, "too_close_to_tell": 1}, "mean_difference": 0.0, "mean_absolute_difference_as_percent_of_the_mean_size": 0.2, "mean_absolute_difference_in_changes_between_members_as_percent_of_their_mean_size": null}, "CCSD(T) against ωB97M-V": {"on_each_member's_sign": {"agree": 2, "disagree": 0}, "on_each_pair's_order": {"agree": 0, "disagree": 0, "too_close_to_tell": 1}, "mean_difference": -0.95, "mean_absolute_difference_as_percent_of_the_mean_size": 0.7, "mean_absolute_difference_in_changes_between_members_as_percent_of_their_mean_size": null}}}]}